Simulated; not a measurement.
{"material": "Cmcm HfGe₂(010) on Pm-3m Ti₃InN(100)", "family": "joints between two conductors", "design": {"substrate": "Ti3InN", "film": "HfGe2", "fit": 1}, "method": "One abrupt interface between two stoichiometric slabs in vacuum, at 0 K, with the film strained to the substrate. Indices are on the axes of each space group's standard setting. Each crystal was relaxed beforehand in r²SCAN+rVV10 in VASP. The learned potential PET-MAD ranked its faces and endings, and with D3 chose the arrangement, and but for magnetic metals and some other magnets set the film's thinning and inner displacements and each slab's far face, which DFT holds as they are. r²SCAN+rVV10 in our DFT code (PAW, 480 eV, dipole correction) relaxed up to 6 Å on each side of the interface, and the same atoms of each slab alone, for up to three pairs of endings. The values are those of the pair with the highest work of separation less the cost of its two cuts, which is the potential's less what the bare slabs gain in DFT.", "check_against_measurements": {"summary": "The works were compared with published values for 30 pairs. The 6 pairs of solid elements, whose values rest on estimated surface energies, were 0.27 J/m² off (root mean square), but the 24 of a metal on a carbide, nitride or boride, mostly measured as liquid drops and then raised by 28% (the median by which the solid metals' calculated surface energies exceed their liquids' measured surface tensions), were 1.3 J/m² too high on average, and their differences hardly beat predicting none (1.15 against 1.26 J/m²). The work functions of 41 faces, nearly all of elements, were 0.31 eV off, and 0.11 eV too low on average. Works between other compounds, and the distance, are unchecked. About a fifth of the library was added after this comparison: most of its magnets, ordered alloys and semimetals, every crystal of over 24 atoms, and those with Pr, Nd or a noble gas.", "properties": {"work of separation": {"bar": "missed, with an error in a change of 1.18 J/m², against a bar of 0.45 and 1.44 for predicting no change", "least_change_taken_as_resolved": "1.45 J/m²"}, "contact potential": {"bar": "missed, with an error in a change of 0.41 eV, against a bar of 0.30 and 0.82 for predicting no change", "least_change_taken_as_resolved": "0.45 eV"}}}, "warnings": ["Nothing tests how far the two crystals would react in time, or whether this interface could be grown. Other faces, endings or oxygen contents can give very different values."], "caution": "Some of these results are doubtful; see the notes after them.", "substrate": {"formula": "Ti3InN", "space_group": "Pm-3m", "lattice_lengths_A": [4.179, 4.179, 4.179], "face": "(100)", "cells_in_the_ending": 1, "outer_planes_before_relaxing": "Ti₂N, TiIn at 2.1 Å", "on_the_relaxed_bare_face": "each element's outermost atom lies at a depth of 0.0 Å for N, 0.3 Å for Ti and 2.2 Å for In", "bare_work_function_eV": 3.67}, "film": {"formula": "HfGe2", "space_group": "Cmcm", "lattice_lengths_A": [3.78, 14.938, 3.733], "face": "(010)", "cells_in_the_ending": 1, "outer_planes_before_relaxing": "Hf, Ge at 0.7 Å, Ge at 2.5 Å", "on_the_relaxed_bare_face": "each element's outermost atom lies at a depth of 0.0 Å for Ge and 0.2 Å for Hf", "note": "The lattice lengths are the unstrained crystal's, and the bare levels the strained film's.", "bare_work_function_eV": 3.87}, "fit": "5 cells of HfGe₂(010) on 4 of Ti₃InN(100), with [201] along [010], in 69.8 Å² and 120 atoms; the film is strained by +0.1% and −1.1% in the plane and +0.6% along its normal", "values": {"work_of_separation_J_per_m2": 3.18, "shortest_distance_across_A": 2.28, "contact_potential_eV": 0.2}, "standard_errors": {}, "definitions": {"work_of_separation_J_per_m2": "The energy to part the interface into two relaxed slabs, with the film still strained.", "shortest_distance_across_A": "The shortest distance between an atom of the substrate and one of the film.", "contact_potential_eV": "The film's work function less the substrate's, on the bare faces that join."}, "search": ["the learned potential PET-MAD, with D3's dispersion, relaxed 32 placings of 4 pairs of endings, and has a work of separation of 3.21 J/m² for this one", "Ti₃InN ends, before relaxing and in one cell of its face, in Ti₂N, TiIn at 2.1 Å", "HfGe₂ ends, before relaxing and in one cell of its face, in Hf, Ge at 0.7 Å, Ge at 2.5 Å"], "other_endings": ["in the same DFT with HfGe₂ ending in Ge₂, Hf at 2.2 Å, Ge at 2.9 Å, which ranks 0.12 J/m² behind: contact potential +1.63 eV and work of separation 3.12 J/m², with a bare work function of 5.30 eV for HfGe₂ and Ge–Ti nearest across (its joined cell's furthest atom, of Ti, moved 0.65 Å)", "in the same DFT with Ti₃InN ending in TiIn, Ti₂N at 2.1 Å and HfGe₂ ending in Ge₂, Hf at 2.2 Å, Ge at 2.9 Å, which ranks 0.79 J/m² behind: contact potential +0.98 eV and work of separation 2.42 J/m², with a bare work function of 4.32 eV for Ti₃InN, a bare work function of 5.30 eV for HfGe₂ and Ge–Ti nearest across (its joined cell's furthest atom, of Ti, moved 0.35 Å)"], "bonding": "shortest distance across 2.28 Å (Hf–N, the film's atom first); contacts within 1.17 times their covalent radii and 0.7 Å of both atoms' shortest: Hf–N 5.7 per nm² at 2.28–2.35 Å, Ge–Ti 11.5 per nm² at 2.66–2.71 Å, Hf–Ti 14.3 per nm² at 2.80–3.11 Å", "structure": {"cell_A": [[8.357, 0.0, 0.0], [0.0, 8.357, 0.0], [0.0, 0.0, 38.4]], "symbols": "Ti In Ti Ti N Ti In Ti Ti N Ti In Ti Ti N Ti In Ti Ti N Ti In Ti Ti N Ti In Ti Ti N Ti In Ti Ti N Ti In Ti Ti N Ti In Ti Ti N Ti In Ti Ti N Ti In Ti Ti N Ti In Ti Ti N Ge Ge Hf Ge Ge Hf Ge Ge Hf Ge Ge Hf Ge Ge Hf Ge Ge Hf Ge Ge Hf Ge Ge Hf Ge Ge Hf Ge Ge Hf Ge Ge Hf Ge Ge Hf Ge Ge Hf Ge Ge Hf Ge Ge Hf Ge Ge Hf Ge Ge Hf Ge Ge Hf Ge Ge Hf Ge Ge Hf", "substrate_atoms": 60, "positions_from_the_learned_potential_A": [[2.09, 2.09, 6.71], [8.36, 8.35, 6.52], [8.35, 2.09, 8.64], [2.09, 0.0, 8.64], [2.09, 2.09, 8.76], [2.09, 2.09, 10.8], [0.0, 0.0, 10.79], [0.04, 2.13, 12.86], [2.05, 0.04, 12.88], [2.13, 2.13, 12.87], [1.96, 2.13, 14.94], [0.0, 0.0, 14.92], [8.12, 2.05, 17.27], [2.17, 8.1, 16.77], [1.83, 1.86, 17.04], [2.09, 6.27, 6.71], [8.36, 4.18, 6.52], [8.35, 6.27, 8.64], [2.09, 4.18, 8.64], [2.09, 6.27, 8.76], [2.09, 6.27, 10.8], [0.0, 4.18, 10.79], [8.31, 6.23, 12.86], [2.05, 4.22, 12.86], [2.05, 6.31, 12.87], [2.06, 6.14, 14.94], [0.01, 4.18, 15.04], [0.25, 6.3, 17.27], [2.09, 3.97, 17.27], [2.35, 6.03, 17.04], [6.27, 2.09, 6.71], [4.18, 8.35, 6.52], [4.17, 2.09, 8.64], [6.27, 0.0, 8.64], [6.26, 2.09, 8.76], [6.27, 2.09, 10.8], [4.18, 0.0, 10.79], [4.21, 2.13, 12.88], [6.31, 8.33, 12.89], [6.31, 2.05, 12.87], [6.3, 2.22, 14.93], [4.18, 0.0, 14.77], [3.9, 2.06, 16.8], [6.19, 0.26, 16.77], [6.02, 2.34, 17.04], [6.27, 6.27, 6.71], [4.18, 4.18, 6.52], [4.17, 6.27, 8.64], [6.27, 4.18, 8.64], [6.26, 6.27, 8.76], [6.27, 6.27, 10.8], [4.18, 4.18, 10.79], [4.14, 6.22, 12.88], [6.31, 4.15, 12.86], [6.22, 6.24, 12.87], [6.4, 6.23, 14.94], [4.18, 4.18, 14.92], [4.45, 6.3, 16.8], [6.27, 4.4, 17.26], [6.54, 6.51, 17.03], [0.0, 0.01, 31.88], [5.85, 0.84, 31.87], [7.53, 1.67, 29.58], [6.69, 7.52, 29.19], [0.84, 2.51, 27.31], [0.0, 0.0, 26.59], [6.69, 7.52, 24.43], [7.53, 1.67, 24.43], [5.87, 0.84, 22.3], [0.0, 0.0, 21.7], [7.64, 1.5, 19.81], [1.84, 1.06, 19.19], [5.02, 6.7, 31.88], [2.51, 7.53, 31.87], [4.19, 0.0, 29.58], [3.35, 5.85, 29.19], [5.85, 0.84, 27.31], [5.02, 6.69, 26.59], [3.35, 5.85, 24.43], [4.18, 0.0, 24.43], [2.5, 7.53, 22.3], [4.92, 6.77, 21.38], [4.18, 0.0, 18.46], [6.53, 7.31, 19.2], [1.68, 5.03, 31.88], [7.53, 5.86, 31.87], [0.84, 6.69, 29.58], [0.0, 4.18, 29.19], [2.51, 7.52, 27.31], [1.68, 5.02, 26.59], [0.0, 4.18, 24.43], [0.84, 6.69, 24.43], [7.44, 5.86, 22.29], [1.65, 5.05, 21.56], [0.74, 6.87, 19.82], [3.12, 6.05, 19.23], [6.69, 3.36, 31.88], [4.18, 4.19, 31.87], [5.86, 5.02, 29.58], [5.02, 2.51, 29.19], [7.52, 5.85, 27.31], [6.69, 3.35, 26.59], [5.02, 2.51, 24.43], [5.86, 5.02, 24.43], [4.18, 4.18, 22.27], [6.71, 3.31, 21.56], [5.65, 4.89, 19.77], [0.0, 4.18, 19.48], [3.35, 1.68, 31.88], [0.84, 2.52, 31.87], [2.51, 3.34, 29.58], [1.68, 0.84, 29.19], [4.18, 4.18, 27.31], [3.35, 1.68, 26.59], [1.67, 0.84, 24.43], [2.51, 3.35, 24.43], [0.92, 2.51, 22.29], [3.45, 1.59, 21.38], [2.71, 3.48, 19.78], [5.24, 2.31, 19.23]], "relaxed_positions_A": [[2.09, 2.09, 6.71], [8.36, 8.35, 6.52], [8.35, 2.09, 8.64], [2.09, 0.0, 8.64], [2.09, 2.09, 8.76], [2.09, 2.09, 10.8], [0.0, 0.0, 10.79], [0.03, 2.15, 12.82], [2.04, 0.02, 12.9], [2.11, 2.12, 12.9], [1.94, 2.15, 14.97], [0.0, 0.0, 14.93], [8.15, 2.21, 17.3], [2.11, 8.11, 16.77], [1.85, 1.86, 17.08], [2.09, 6.27, 6.71], [8.36, 4.18, 6.52], [8.35, 6.27, 8.64], [2.09, 4.18, 8.64], [2.09, 6.27, 8.76], [2.09, 6.27, 10.8], [0.0, 4.18, 10.79], [8.34, 6.21, 12.82], [2.07, 4.2, 12.82], [2.06, 6.29, 12.9], [2.03, 6.12, 14.96], [0.0, 4.18, 15.08], [0.21, 6.15, 17.3], [2.21, 3.95, 17.35], [2.34, 6.03, 17.08], [6.27, 2.09, 6.71], [4.18, 8.35, 6.52], [4.17, 2.09, 8.64], [6.27, 0.0, 8.64], [6.26, 2.09, 8.76], [6.27, 2.09, 10.8], [4.18, 0.0, 10.79], [4.2, 2.14, 12.9], [6.32, 8.34, 12.9], [6.3, 2.07, 12.9], [6.33, 2.24, 14.96], [4.18, 0.0, 14.79], [3.96, 1.98, 16.75], [6.25, 0.26, 16.77], [6.02, 2.33, 17.08], [6.27, 6.27, 6.71], [4.18, 4.18, 6.52], [4.17, 6.27, 8.64], [6.27, 4.18, 8.64], [6.26, 6.27, 8.76], [6.27, 6.27, 10.8], [4.18, 4.18, 10.79], [4.16, 6.23, 12.9], [6.29, 4.16, 12.82], [6.25, 6.25, 12.9], [6.42, 6.21, 14.97], [4.18, 4.18, 14.96], [4.4, 6.39, 16.75], [6.15, 4.41, 17.35], [6.51, 6.5, 17.08], [0.0, 0.01, 31.98], [5.85, 0.84, 31.97], [7.53, 1.67, 29.68], [6.69, 7.52, 29.29], [0.84, 2.51, 27.4], [0.0, 0.0, 26.69], [6.69, 7.52, 24.53], [7.52, 1.68, 24.53], [5.87, 0.82, 22.4], [0.0, 0.0, 21.72], [7.59, 1.52, 19.85], [1.82, 1.08, 19.21], [5.02, 6.7, 31.98], [2.51, 7.53, 31.97], [4.18, 0.0, 29.68], [3.35, 5.85, 29.29], [5.85, 0.84, 27.4], [5.02, 6.69, 26.69], [3.34, 5.85, 24.53], [4.18, 0.0, 24.53], [2.5, 7.54, 22.4], [4.92, 6.78, 21.46], [4.18, 0.0, 18.51], [6.55, 7.28, 19.21], [1.67, 5.03, 31.98], [7.52, 5.86, 31.97], [0.84, 6.69, 29.68], [0.0, 4.18, 29.29], [2.51, 7.52, 27.4], [1.67, 5.02, 26.69], [0.0, 4.18, 24.53], [0.84, 6.69, 24.53], [7.46, 5.86, 22.38], [1.65, 5.06, 21.68], [0.77, 6.84, 19.85], [3.18, 6.01, 19.27], [6.69, 3.36, 31.98], [4.18, 4.19, 31.97], [5.86, 5.02, 29.68], [5.02, 2.51, 29.29], [7.52, 5.85, 27.4], [6.69, 3.35, 26.69], [5.02, 2.51, 24.53], [5.85, 5.02, 24.53], [4.18, 4.18, 22.38], [6.71, 3.3, 21.68], [5.72, 4.9, 19.94], [0.0, 4.18, 19.53], [3.35, 1.68, 31.98], [0.84, 2.52, 31.97], [2.51, 3.35, 29.68], [1.67, 0.84, 29.29], [4.18, 4.18, 27.4], [3.35, 1.68, 26.69], [1.67, 0.84, 24.53], [2.51, 3.35, 24.53], [0.9, 2.5, 22.38], [3.44, 1.59, 21.46], [2.65, 3.47, 19.94], [5.18, 2.36, 19.27]], "largest_force_eV_per_A": 0.063}, "notes_on_the_results": {"warnings": ["The joined cell has rearranged, moving an atom of Ge in HfGe₂ by 1.4 Å, and another search could end elsewhere."]}, "run_times": ["structure search with the learned potential PET-MAD and D3 (120 atoms): 284 s on 16 vCPUs (AMD EPYC).", "r²SCAN+rVV10 relaxation of a slab in our DFT code, 7 runs (60 to 120 atoms): 37 to 410 s each on 16 vCPUs (AMD EPYC, Intel Xeon).", "r²SCAN+rVV10 single point of a slab in our DFT code, 7 runs (60 to 120 atoms): 22 to 331 s each on 16 vCPUs (AMD EPYC, Intel Xeon)."]}